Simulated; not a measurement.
{"formula": "C7H12O10PbS", "space_group": "P-1", "property": "refractive index and optical absorption", "method": {"name": "r²SCAN+rVV10 by independent particles, moved to HSE06's gap, without excitons, local fields, phonons or spin–orbit coupling", "program": "dft", "known_error": "In our tests on 54 crystals with direct gaps over 1.2 eV, it missed the refractive index measured below the gap by 3% on average, while Abbe numbers were about a quarter too high, and absorption near the edge was often only half the measured."}, "notes": ["Local fields would lower the index and the absorption most for light polarised perpendicular to its chains. If p, d or f levels of Pb form a band edge, spin–orbit coupling mixes them, which can brighten a weak or forbidden transition, though not one that parity forbids, and can shrink the spread between polarisations.", "Coordinates of k are in the reciprocal axes of the conventional cell.", "The remaining notes are on the crystal's structure and ground state.", "The gap in r²SCAN+rVV10 is typically 20 to 30% too narrow, by our tests."], "structure": {"cell": {"a": 7.397, "b": 8.999, "c": 9.753, "alpha": 69.82, "beta": 76.94, "gamma": 78.94}, "sites": [["Pb", "2i", 0.2366, 0.1358, 0.4494], ["H", "2i", 0.0557, 0.5968, 0.7227], ["H", "2i", 0.0268, 0.2761, 0.9852], ["H", "2i", 0.0969, 0.8108, 0.7634], ["H", "2i", 0.0439, 0.5034, 0.3369], ["H", "2i", 0.2068, 0.4844, 0.1268], ["H", "2i", 0.2296, 0.202, 0.7744], ["H", "2i", 0.2651, 0.5916, 0.8767], ["H", "2i", 0.347, 0.6654, 0.7035], ["H", "2i", 0.3879, 0.4062, 0.0567], ["H", "2i", 0.399, 0.4503, 0.4027], ["H", "2i", 0.4145, 0.7495, 0.0713], ["H", "2i", 0.4924, 0.3147, 0.5257], ["C", "2i", 0.1013, 0.0529, 0.1471], ["C", "2i", 0.1108, 0.1604, 0.0032], ["C", "2i", 0.2144, 0.9048, 0.1701], ["C", "2i", 0.2245, 0.1185, 0.8856], ["C", "2i", 0.3296, 0.8643, 0.0515], ["C", "2i", 0.3339, 0.9698, 0.9079], ["C", "2i", 0.4586, 0.9274, 0.7816], ["O", "2i", 0.0093, 0.9135, 0.7354], ["O", "2i", 0.0318, 0.6854, 0.3731], ["O", "2i", 0.0663, 0.4171, 0.2932], ["O", "2i", 0.1839, 0.8441, 0.4579], ["O", "2i", 0.2311, 0.6515, 0.7762], ["O", "2i", 0.3072, 0.5074, 0.0397], ["O", "2i", 0.3732, 0.6515, 0.344], ["O", "2i", 0.4212, 0.1954, 0.1939], ["O", "2i", 0.4418, 0.3349, 0.4358], ["O", "2i", 0.4486, 0.0174, 0.6496], ["S", "2i", 0.1997, 0.7624, 0.3485]], "relaxed_in": "r²SCAN+rVV10", "starting_structure": "a measured one from the Crystallography Open Database"}, "values": {"refractive_index_at_long_wavelengths": 1.76, "electronic_permittivity": 3.11, "refractive_index_at_589_nm": 1.8, "refractive_index_at_589_nm_by_polarisation": {"at 32° from a": 1.61, "at 51° from b": 1.84, "at 37° from c": 1.95}, "birefringence_at_long_wavelengths": 0.287, "birefringence_at_589_nm": 0.333, "abbe_number": 24, "onset_of_direct_absorption_at_1_per_μm_eV": 4.49, "onset_above_band_gap_eV": 0.17, "onset_of_direct_absorption_at_10_per_μm_eV": 4.58, "direct_absorption_at_589_nm_per_μm": 0, "efficiency_of_an_ideal_solar_cell_0.5_μm_thick_by_direct_absorption_percent": 0.0}, "ground_state": {"method": "r²SCAN+rVV10", "program": "dft", "energy_above_hull_meV_per_atom": 105, "magnetic_order": "none"}, "notes_on_the_results": {"notes": ["Every transition is moved up by 0.80 eV, which makes the least direct gap 4.44 eV, as in HSE06. The band gap in HSE06 is 4.32 eV, and without phonons nothing is absorbed between the two.", "The transition across r²SCAN+rVV10's least direct gap, at the zone-boundary point k = (0, 0.5, 0), is forbidden or nearly so: its Kane energy 2|p|²/m is under 0.01 eV. The first transition at that point whose mean Kane energy is 1 eV or more lies 0.14 eV higher.", "Some polarisation reaches 1 per μm at 4.46 eV, and at 4.79 eV all of them do, a spread of 0.32 eV. The first polarisation lies at 47° from a and the last at 32° from b, 82° apart.", "Up to 11 eV, the mean ε₂, smoothed by 0.1 eV, has peaks of 4.0 at 4.8 eV, 2.7 at 6.0 eV and 2.4 at 7.8 eV.", "The onsets share the error of HSE06's gap. In our tests on crystals other than halides to which it gave 4 to 6 eV, HSE06 missed 14 measured band gaps by 0.4 eV on average, nearly always too narrow, and 28 edges of absorption by as much, either way."]}, "run_times": {"this_property": ["HSE06 single point with band energies (62 atoms, 12 k-points, bands at 6 k-points): 34 s on 16 vCPUs (AMD EPYC).", "r²SCAN+rVV10 single point with independent-particle optics (62 atoms, 36 k-points, 266 bands, k·p interpolation between the k-points): 59 s on 16 vCPUs (AMD EPYC).", "r²SCAN+rVV10 single point with independent-particle optics (62 atoms, 36 k-points, 1 k-point for the optics, 92 empty bands): 44 s on 16 vCPUs (AMD EPYC).", "Together these used 37 vCPU-minutes."]}}